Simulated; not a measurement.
{"formula": "HoMoB4", "space_group": "Pbam", "property": "point defect", "of": {"defect": "Ho vacancy"}, "method": {"name": "r²SCAN supercell at one k-point, searched from several starting structures in PBEsol, corrected for its size, and set against HSE06's band edges", "program": "VASP 6.6.1, with our DFT code for the band edges and the permittivity, and pydefect 0.10.1 for the correction"}, "notes": ["Charges from +3 to −3 were calculated, in a supercell of 96 atoms whose images lie 9.4 Å apart. There, at one mean-value k-point, away from Γ, VASP relaxed 13 defect structures with PBEsol, and then, with r²SCAN, the best at each charge that the defect held. A relaxation stops, often at its first step in the second functional, once it is predicted to gain under 4 meV more in the first or 8 meV in the second, and that gain is counted. One that runs out of steps may have up to 50 meV left. The size correction (after Kumagai and Oba) uses a static permittivity of 29 to 35 by axis, from our DFT code's perturbation theory with r²SCAN. That functional gives this crystal a direct gap of only 0.46 eV, so the permittivity is a rough one, from a coarse k-mesh that avoids the points of high symmetry.", "The remaining notes are on the crystal's structure and ground state.", "Ho is calculated as trivalent, with its 4f electrons held in the core, so their moment and levels are left out. Its PAW file is pslibrary's, regenerated with an added f projector that was set by agreement with VASP.", "In an intermetallic compound, boride, carbide or silicide of a transition metal, the gap in r²SCAN can be too wide as well as too narrow."], "caution": "Some of these results are doubtful; see the notes after them.", "values": {"host_band_gap_eV": 0.51, "stable_charges": [-1, -2, -3], "further_charges_may_be_stable": true, "transition_levels": [{"charges": "-1/-2", "above_valence_band_eV": null, "below_conduction_band_eV": null}, {"charges": "-2/-3", "above_valence_band_eV": 0.48, "below_conduction_band_eV": 0.03}], "formation_energy_with_fermi_level_at_valence_band_top_eV": {"-1": null, "-2": 4.6, "-3": 5.08}, "formation_energy_with_fermi_level_in_mid_gap_eV": 4.1, "growth_for_these_energies": {"favours_the_defect": "most", "chemical_potentials_from_elements_at_0_K_eV": {"Ho": -2.33}, "in_equilibrium_with": ["solid HoB₄ from the Materials Project", "solid HoMo₃B₇ from the Materials Project"]}, "opposite_growth": {"chemical_potentials_from_elements_at_0_K_eV": {"Ho": -0.53}, "in_equilibrium_with": ["solid HoMoB₃ from the Materials Project", "solid Ho₃MoB₇ from the Materials Project"], "adds_to_formation_energy_eV": 1.8}, "unpaired_electrons_outside_4f_shells": {"-2": 1, "-3": 0}}, "structure": {"cell": {"a": 6.003, "b": 11.597, "c": 3.609}, "sites": [["Ho", "4g", 0.1274, 0.1494, 0], ["Mo", "4g", 0.129, 0.4168, 0], ["B", "4h", 0.0238, 0.6937, 0.5], ["B", "4h", 0.1142, 0.5476, 0.5], ["B", "4h", 0.1333, 0.9682, 0.5], ["B", "4h", 0.2132, 0.8139, 0.5]], "relaxed_in": "r²SCAN", "starting_structure": "a calculated one from the Materials Project"}, "ground_state": {"method": "r²SCAN", "program": "our DFT code", "energy_above_hull_meV_per_atom": 0, "magnetic_order_without_4f_moments": "none"}, "notes_on_the_results": {"notes": ["Aligned by the mean electrostatic potential, HSE06's valence-band top lies 0.24 eV below r²SCAN's, and its conduction-band bottom 0.04 eV below r²SCAN's, whose gap is 0.31 eV with the supercell's settings. The 4f electrons of Ho are held in the core, so any band edge, level or trapping that they would bring is left out. Unless it is said below, a deep level stays put while those edges move, so its depth changes by that edge's shift.", "The level (−1/−2) isn't given: a further hole may well be held like the one before it, but this method can't show how deeply. It isn't known whether the defect can turn positive.", "At a charge of −2, with one unpaired electron and 63% of the atoms' spin on two Mo, its 14 nearest B (at first 2.66 to 2.81 Å away) move by under 0.05 Å on average, and its 4 nearest Mo (at first 3.07 to 3.11 Å away) move about 0.05 Å inwards. At a charge of −3, its 14 nearest B (at first 2.66 to 2.81 Å away) move by under 0.05 Å on average, and its 4 nearest Mo (at first 3.07 to 3.11 Å away) move by under 0.05 Å on average.", "That near the conduction-band bottom, and at so high a charge, (−2/−3) may not lie in the gap at all, given the error of the correction for the cell's size.", "These further numbers aren't settled. By r²SCAN's own states, at 0, −1, −2 and −3, (−1/−2) lies 0.32 eV inside the valence band, and (0/−1) lies 0.24 eV inside the valence band. A carrier in a wide orbital is counted from its band edge there, and moves with it from r²SCAN to HSE06. The energy of so spread a hole depends on the cell. At its one k-point, the perfect crystal's highest filled level lies 0.40 eV below the valence-band top.", "Whether a charge more positive than −1 is stable isn't known, since that turns on an energy that this method can't give.", "These numbers aren't settled, and are only for information. With the Fermi level at the valence-band top, the formation energy came out at 4.57 eV or less at a charge of 0 and 4.58 eV or less at −1. A bound isn't a run's energy, but that of the next charge with a weakly bound carrier added."], "on_the_method": {"known_error": "This sort of defect wasn't checked systematically, but donors' levels deeper than 0.1 eV were 0.4 eV from measured ones on average, and anion vacancies' 0.6 eV; formation energies were 0.5 eV off for Schottky and Frenkel pairs, nearly all in halides, and a like calculation of neutral oxygen vacancies was 0.8 eV off."}}, "run_times": {"this_property": ["Our DFT code, r²SCAN single point (24 atoms, 32 k-points): 18 s on 4 vCPUs (Intel Xeon).", "Our DFT code, HSE06 single point with band energies (24 atoms, 64 k-points, bands at 6 k-points): 5.6 min on 16 vCPUs (Intel Xeon).", "Our DFT code, r²SCAN single point with band energies (24 atoms, 72 k-points, bands at 4 k-points): 20 s on 4 vCPUs (Intel Xeon).", "Our DFT code, r²SCAN DFPT permittivity and Born charges with their ground state (24 atoms, 30 k-points): 70 s on 16 vCPUs (AMD EPYC).", "Our DFT code, r²SCAN DFPT Γ-point phonons with their ground state (24 atoms, 30 k-points): 23 min on 16 vCPUs (Intel Xeon).", "pydefect, finite-size charge corrections, 15 runs: 2 to 4 s each on 4 vCPUs, summing to 47 s.", "Its runs, timed or not, include those on the perfect crystal, and any on an element, but not those behind its hull of competing phases."]}}